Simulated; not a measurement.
{"material": "I4/m Ti₅Se₄(110) on P-6m2 TaN(10-11)", "family": "joints between two conductors", "design": {"substrate": "TaN P-6m2", "film": "Ti5Se4", "fit": 1}, "method": "One abrupt interface between two stoichiometric slabs in vacuum, at 0 K, with the film strained to the substrate. Indices are on the axes of each space group's standard setting. Each crystal was relaxed beforehand in r²SCAN+rVV10 in VASP. The learned potential PET-MAD ranked its faces and endings, and with D3 chose the arrangement, and but for magnetic metals and some other magnets set the film's thinning and inner displacements and each slab's far face, which DFT holds as they are. r²SCAN+rVV10 in our DFT code (PAW, 480 eV, dipole correction) relaxed up to 6 Å on each side of the interface, and the same atoms of each slab alone, for up to three pairs of endings. The values are those of the pair with the highest work of separation less the cost of its two cuts, which is the potential's less what the bare slabs gain in DFT.", "check_against_measurements": {"summary": "The works were compared with published values for 30 pairs. The 6 pairs of solid elements, whose values rest on estimated surface energies, were 0.27 J/m² off (root mean square), but the 24 of a metal on a carbide, nitride or boride, mostly measured as liquid drops and then raised by 28% (the median by which the solid metals' calculated surface energies exceed their liquids' measured surface tensions), were 1.3 J/m² too high on average, and their differences hardly beat predicting none (1.15 against 1.26 J/m²). The work functions of 41 faces, nearly all of elements, were 0.31 eV off, and 0.11 eV too low on average. Works between other compounds, and the distance, are unchecked. About a fifth of the library was added after this comparison: most of its magnets, ordered alloys and semimetals, every crystal of over 24 atoms, and those with Pr, Nd or a noble gas.", "properties": {"work of separation": {"bar": "missed, with an error in a change of 1.18 J/m², against a bar of 0.45 and 1.44 for predicting no change", "least_change_taken_as_resolved": "1.45 J/m²"}, "contact potential": {"bar": "missed, with an error in a change of 0.41 eV, against a bar of 0.30 and 0.82 for predicting no change", "least_change_taken_as_resolved": "0.45 eV"}}}, "warnings": ["Nothing tests how far the two crystals would react in time, or whether this interface could be grown. Other faces, endings or oxygen contents can give very different values."], "substrate": {"formula": "TaN", "space_group": "P-6m2", "lattice_lengths_A": [2.931, 2.931, 2.881], "face": "(10-11)", "cells_in_the_ending": 1, "outer_planes_before_relaxing": "Ta, N at 0.3 Å, Ta at 1.9 Å, N at 2.2 Å", "on_the_relaxed_bare_face": "each element's outermost atom lies at a depth of 0.0 Å for Ta and 0.3 Å for N", "bare_work_function_eV": 4.29}, "film": {"formula": "Ti5Se4", "space_group": "I4/m", "lattice_lengths_A": [9.658, 9.658, 3.485], "face": "(110)", "cells_in_the_ending": 1, "outer_planes_before_relaxing": "TiSe, Se at 0.8 Å, Ti at 1.8 Å, Ti at 2.3 Å", "on_the_relaxed_bare_face": "each element's outermost atom lies at a depth of 0.0 Å for Se and 0.2 Å for Ti", "note": "The lattice lengths are the unstrained crystal's, and the bare levels the strained film's.", "bare_work_function_eV": 3.49}, "fit": "4 cells of Ti₅Se₄(110) on 8 of TaN(10-11), with [1-1-3] along [11-2-3], in 90.0 Å² and 184 atoms; the film is strained by −1.0% and −4.5% in the plane and +1.9% along its normal", "values": {"work_of_separation_J_per_m2": 2.41, "shortest_distance_across_A": 2.24, "contact_potential_eV": -0.8}, "standard_errors": {}, "definitions": {"work_of_separation_J_per_m2": "The energy to part the interface into two relaxed slabs, with the film still strained.", "shortest_distance_across_A": "The shortest distance between an atom of the substrate and one of the film.", "contact_potential_eV": "The film's work function less the substrate's, on the bare faces that join."}, "search": ["the learned potential PET-MAD, with D3's dispersion, relaxed 32 placings, and has a work of separation of 2.52 J/m² for this one", "TaN ends, before relaxing and in one cell of its face, in Ta, N at 0.3 Å, Ta at 1.9 Å, N at 2.2 Å", "Ti₅Se₄ ends, before relaxing and in one cell of its face, in TiSe, Se at 0.8 Å, Ti at 1.8 Å, Ti at 2.3 Å"], "other_endings": [], "bonding": "shortest distance across 2.24 Å (Ti–N, the film's atom first); contacts within 1.17 times their covalent radii and 0.7 Å of both atoms' shortest: Ti–N 3.3 per nm² at 2.24–2.60 Å, Se–Ta 12.2 per nm² at 2.61–3.24 Å, Ti–Ta 10.0 per nm² at 2.72–3.27 Å", "structure": {"cell_A": [[-2.93, 7.678, 0.0], [-10.257, -3.839, 0.0], [0.0, 0.0, 38.4]], "symbols": "N Ta N Ta N Ta N Ta N Ta N Ta N Ta N Ta N Ta N Ta N Ta N Ta N Ta N Ta N Ta N Ta N Ta N Ta N Ta N Ta N Ta N Ta N Ta N Ta N Ta N Ta N Ta N Ta N Ta N Ta N Ta N Ta N Ta N Ta N Ta N Ta N Ta N Ta N Ta N Ta N Ta N Ta N Ta N Ta N Ta N Ta N Ta N Ta N Ta N Ta N Ta N Ta N Ta N Ta N Ta N Ta Se Ti Se Ti Ti Ti Se Ti Se Se Ti Se Ti Ti Ti Se Ti Se Se Ti Se Ti Ti Ti Se Ti Se Se Ti Se Ti Ti Ti Se Ti Se Se Ti Se Ti Ti Ti Se Ti Se Se Ti Se Ti Ti Ti Se Ti Se Se Ti Se Ti Ti Ti Se Ti Se Se Ti Se Ti Ti Ti Se Ti Se", "substrate_atoms": 112, "positions_from_the_learned_potential_A": [[-4.4, -0.85, 6.62], [-8.79, 5.33, 6.86], [-7.33, 4.75, 8.44], [-4.39, -0.73, 8.74], [-5.86, -1.25, 10.36], [-7.33, 4.8, 10.65], [-8.79, 4.29, 12.23], [-5.86, -1.19, 12.55], [-7.33, 5.98, 14.13], [-8.79, 4.35, 14.45], [-5.87, 0.0, 16.05], [-4.4, -1.64, 16.38], [-5.87, -2.13, 17.86], [-10.25, 3.85, 18.25], [-5.86, 2.99, 6.62], [-7.32, 1.49, 6.86], [-5.86, 0.91, 8.44], [-5.86, 3.11, 8.74], [-7.33, 2.59, 10.36], [-5.86, 0.96, 10.65], [-7.33, 0.45, 12.23], [-7.33, 2.65, 12.55], [-5.86, 2.14, 14.13], [-7.32, 0.51, 14.45], [-7.32, 3.84, 16.02], [-5.87, 2.19, 16.38], [-7.35, 1.76, 17.98], [-8.82, 0.07, 18.2], [-4.4, 6.83, 6.62], [-5.86, 5.33, 6.86], [-4.4, 4.75, 8.44], [-4.39, 6.95, 8.74], [-5.86, 6.43, 10.36], [-4.39, 4.8, 10.65], [-5.86, 4.29, 12.23], [-5.86, 6.48, 12.55], [-4.4, 5.97, 14.12], [-5.86, 4.34, 14.45], [-2.92, -0.02, 16.03], [-4.41, 6.02, 16.38], [-5.87, 5.55, 17.97], [-7.41, 3.91, 18.24], [-2.93, 2.99, 6.62], [-4.39, 1.49, 6.86], [-2.93, 0.91, 8.44], [-2.93, 3.11, 8.74], [-4.4, 2.59, 10.36], [-2.93, 0.96, 10.65], [-4.4, 0.45, 12.23], [-4.4, 2.65, 12.55], [-2.93, 2.13, 14.12], [-4.4, 0.5, 14.45], [-4.42, 3.83, 16.03], [-2.92, 2.17, 16.36], [-4.37, 1.67, 17.81], [-5.83, 0.06, 18.27], [-11.72, 2.99, 6.62], [-2.93, 5.33, 6.86], [-11.72, 0.91, 8.44], [-11.72, 3.11, 8.74], [-2.93, 6.43, 10.36], [-11.72, 0.96, 10.65], [-2.93, 4.29, 12.23], [-2.93, 6.48, 12.55], [-11.72, 2.14, 14.11], [-2.93, 4.33, 14.44], [-0.02, -0.0, 15.99], [-11.72, 2.19, 16.35], [-2.92, 5.53, 17.79], [-4.33, 3.83, 18.25], [-10.26, -0.85, 6.62], [-1.46, 1.49, 6.86], [-10.26, -2.93, 8.44], [-10.26, -0.73, 8.74], [-1.47, 2.59, 10.36], [-10.26, -2.88, 10.65], [-1.47, 0.45, 12.23], [-1.47, 2.65, 12.55], [-10.26, -1.7, 14.11], [-1.47, 0.49, 14.44], [-11.72, -0.01, 16.03], [-10.26, -1.64, 16.35], [-1.46, 1.71, 17.82], [-2.91, -0.0, 18.31], [-8.79, 2.99, 6.62], [-10.25, 1.49, 6.86], [-8.79, 0.91, 8.44], [-8.79, 3.11, 8.74], [-10.26, 2.59, 10.36], [-8.79, 0.96, 10.65], [-10.26, 0.45, 12.23], [-10.26, 2.65, 12.55], [-8.79, 2.15, 14.12], [-10.25, 0.5, 14.44], [-10.26, 3.85, 16.04], [-8.8, 2.21, 16.36], [-10.27, 1.7, 17.85], [-11.7, 0.02, 18.23], [-7.33, -0.85, 6.62], [-8.79, -2.35, 6.86], [-10.26, 4.75, 8.44], [-7.32, -0.73, 8.74], [-8.79, -1.25, 10.36], [-10.26, 4.8, 10.65], [-11.72, 4.29, 12.23], [-8.79, -1.19, 12.55], [-7.33, -1.7, 14.13], [-11.72, 4.34, 14.44], [-8.79, 0.01, 16.01], [-7.33, -1.64, 16.39], [-8.84, -2.09, 17.92], [-10.27, -3.79, 18.2], [-8.71, 2.26, 31.78], [-9.89, -3.03, 31.53], [-7.44, -2.53, 31.05], [-8.4, 4.06, 29.94], [-7.48, 1.5, 29.49], [-11.35, 3.76, 29.09], [-9.35, 2.65, 27.99], [-6.92, 3.17, 27.24], [-8.05, -2.15, 27.23], [-7.77, 3.69, 24.84], [-8.88, -1.65, 24.86], [-11.18, 3.68, 24.14], [-9.2, 2.57, 22.93], [-6.52, 2.94, 22.61], [-7.4, -2.51, 22.14], [-8.35, 4.12, 20.92], [-7.74, 1.81, 20.2], [-11.77, 3.75, 20.4], [-6.88, 5.14, 31.78], [-8.05, -0.15, 31.53], [-5.61, 0.35, 31.05], [-3.63, -0.74, 29.94], [-5.65, 4.38, 29.49], [-6.58, -1.04, 29.09], [-7.51, 5.52, 27.99], [-5.09, 6.05, 27.24], [-6.22, 0.73, 27.23], [-3.01, -1.12, 24.88], [-7.07, 1.24, 24.87], [-6.48, -1.11, 24.1], [-7.42, 5.48, 22.93], [-4.69, 5.76, 22.69], [-5.64, 0.39, 22.18], [-3.64, -0.59, 20.95], [-5.92, 4.76, 20.33], [-7.21, -0.7, 20.31], [-10.54, -0.62, 31.78], [-4.39, 5.61, 31.53], [-12.21, 2.27, 31.05], [-10.23, 1.18, 29.94], [-9.31, -1.38, 29.49], [-2.92, 4.72, 29.09], [-11.18, -0.23, 27.99], [-8.76, 0.29, 27.24], [-2.56, 6.49, 27.23], [-9.57, 0.8, 24.86], [-3.38, 6.99, 24.89], [-2.79, 4.61, 24.22], [-11.03, -0.31, 23.04], [-8.32, 0.02, 22.59], [-12.12, 2.19, 22.3], [-10.15, 1.04, 21.02], [-9.67, -1.5, 20.22], [-3.41, 4.96, 20.52], [-2.12, 0.34, 31.78], [-6.22, 2.73, 31.53], [-3.78, 3.23, 31.05], [-1.8, 2.14, 29.94], [-3.81, 7.26, 29.49], [-4.75, 1.84, 29.09], [-2.75, 0.73, 27.99], [-10.59, -2.59, 27.24], [-4.39, 3.61, 27.23], [-1.16, 1.74, 24.88], [-5.24, 4.12, 24.88], [-4.67, 1.73, 24.16], [-2.66, 0.63, 23.05], [-10.12, -2.87, 22.65], [-3.75, 3.21, 22.32], [-1.77, 2.12, 21.12], [-1.14, -0.27, 20.65], [-5.24, 2.28, 20.45]], "relaxed_positions_A": [[-4.4, -0.85, 6.62], [-8.79, 5.33, 6.86], [-7.33, 4.75, 8.44], [-4.39, -0.73, 8.74], [-5.86, -1.25, 10.36], [-7.33, 4.8, 10.65], [-8.79, 4.29, 12.23], [-5.86, -1.19, 12.55], [-7.33, 5.97, 14.14], [-8.79, 4.33, 14.46], [-5.87, -0.02, 16.08], [-4.4, -1.67, 16.39], [-5.88, -2.16, 17.87], [-10.25, 3.85, 18.25], [-5.86, 2.99, 6.62], [-7.32, 1.49, 6.86], [-5.86, 0.91, 8.44], [-5.86, 3.11, 8.74], [-7.33, 2.59, 10.36], [-5.86, 0.96, 10.65], [-7.33, 0.45, 12.23], [-7.33, 2.65, 12.55], [-5.86, 2.13, 14.14], [-7.33, 0.49, 14.46], [-7.32, 3.82, 16.04], [-5.87, 2.17, 16.38], [-7.34, 1.72, 18.0], [-8.86, 0.06, 18.23], [-4.4, 6.83, 6.62], [-5.86, 5.33, 6.86], [-4.4, 4.75, 8.44], [-4.39, 6.95, 8.74], [-5.86, 6.43, 10.36], [-4.39, 4.8, 10.65], [-5.86, 4.29, 12.23], [-5.86, 6.48, 12.55], [-4.4, 5.96, 14.13], [-5.87, 4.33, 14.46], [-2.93, -0.03, 16.05], [-4.4, 5.99, 16.37], [-5.86, 5.52, 17.99], [-7.41, 3.88, 18.25], [-2.93, 2.99, 6.62], [-4.39, 1.49, 6.86], [-2.93, 0.91, 8.44], [-2.93, 3.11, 8.74], [-4.4, 2.59, 10.36], [-2.93, 0.96, 10.65], [-4.4, 0.45, 12.23], [-4.4, 2.65, 12.55], [-2.93, 2.12, 14.13], [-4.4, 0.48, 14.46], [-4.41, 3.81, 16.04], [-2.93, 2.15, 16.35], [-4.37, 1.66, 17.83], [-5.82, 0.02, 18.28], [-11.72, 2.99, 6.62], [-2.93, 5.33, 6.86], [-11.72, 0.91, 8.44], [-11.72, 3.11, 8.74], [-2.93, 6.43, 10.36], [-11.72, 0.96, 10.65], [-2.93, 4.29, 12.23], [-2.93, 6.48, 12.55], [-11.72, 2.13, 14.13], [-2.94, 4.32, 14.45], [-0.02, -0.03, 16.01], [-11.72, 2.17, 16.34], [-2.92, 5.51, 17.8], [-4.32, 3.8, 18.26], [-10.26, -0.85, 6.62], [-1.46, 1.49, 6.86], [-10.26, -2.93, 8.44], [-10.26, -0.73, 8.74], [-1.47, 2.59, 10.36], [-10.26, -2.88, 10.65], [-1.47, 0.45, 12.23], [-1.47, 2.65, 12.55], [-10.26, -1.71, 14.13], [-1.47, 0.48, 14.44], [-11.72, -0.02, 16.05], [-10.26, -1.67, 16.35], [-1.47, 1.7, 17.83], [-2.89, -0.01, 18.3], [-8.79, 2.99, 6.62], [-10.25, 1.49, 6.86], [-8.79, 0.91, 8.44], [-8.79, 3.11, 8.74], [-10.26, 2.59, 10.36], [-8.79, 0.96, 10.65], [-10.26, 0.45, 12.23], [-10.26, 2.65, 12.55], [-8.79, 2.13, 14.14], [-10.25, 0.49, 14.44], [-10.27, 3.82, 16.06], [-8.8, 2.18, 16.37], [-10.28, 1.68, 17.86], [-11.71, 0.0, 18.23], [-7.33, -0.85, 6.62], [-8.79, -2.35, 6.86], [-10.26, 4.75, 8.44], [-7.32, -0.73, 8.74], [-8.79, -1.25, 10.36], [-10.26, 4.8, 10.65], [-11.72, 4.29, 12.23], [-8.79, -1.19, 12.55], [-7.33, -1.71, 14.15], [-11.72, 4.33, 14.45], [-8.79, -0.02, 16.04], [-7.34, -1.66, 16.38], [-8.84, -2.13, 17.93], [-10.29, -3.82, 18.21], [-8.72, 2.26, 31.92], [-9.89, -3.03, 31.67], [-7.45, -2.53, 31.19], [-8.4, 4.05, 30.09], [-7.49, 1.5, 29.63], [-11.35, 3.75, 29.23], [-9.35, 2.64, 28.13], [-6.93, 3.17, 27.38], [-8.06, -2.15, 27.37], [-7.72, 3.66, 24.94], [-8.85, -1.68, 24.99], [-11.16, 3.65, 24.24], [-9.17, 2.54, 23.03], [-6.49, 2.93, 22.69], [-7.36, -2.54, 22.25], [-8.29, 4.09, 21.03], [-7.72, 1.8, 20.21], [-11.72, 3.77, 20.45], [-6.89, 5.14, 31.92], [-8.06, -0.15, 31.67], [-5.62, 0.35, 31.19], [-3.64, -0.74, 30.09], [-5.65, 4.38, 29.63], [-6.59, -1.05, 29.23], [-7.52, 5.52, 28.13], [-5.1, 6.05, 27.38], [-6.23, 0.73, 27.37], [-2.97, -1.14, 24.98], [-7.03, 1.22, 24.99], [-6.44, -1.14, 24.22], [-7.38, 5.47, 23.04], [-4.66, 5.75, 22.75], [-5.61, 0.36, 22.28], [-3.59, -0.64, 21.06], [-5.89, 4.71, 20.38], [-7.18, -0.74, 20.37], [-10.55, -0.62, 31.92], [-4.4, 5.61, 31.67], [-12.21, 2.27, 31.19], [-10.24, 1.17, 30.09], [-9.32, -1.38, 29.63], [-2.93, 4.71, 29.23], [-11.19, -0.24, 28.13], [-8.76, 0.29, 27.38], [-2.57, 6.48, 27.37], [-9.53, 0.77, 24.95], [-3.35, 6.97, 25.0], [-2.77, 4.6, 24.3], [-10.99, -0.31, 23.12], [-8.29, -0.02, 22.67], [-12.07, 2.17, 22.36], [-10.07, 1.04, 21.08], [-9.69, -1.52, 20.31], [-3.36, 4.94, 20.56], [-2.13, 0.34, 31.92], [-6.23, 2.73, 31.67], [-3.79, 3.23, 31.19], [-1.81, 2.13, 30.09], [-3.82, 7.26, 29.63], [-4.76, 1.83, 29.23], [-2.76, 0.72, 28.13], [-10.6, -2.59, 27.38], [-4.4, 3.6, 27.37], [-1.13, 1.74, 24.98], [-5.2, 4.1, 24.99], [-4.65, 1.71, 24.27], [-2.64, 0.61, 23.13], [-10.09, -2.88, 22.75], [-3.74, 3.19, 22.41], [-1.74, 2.13, 21.25], [-1.1, -0.22, 20.7], [-5.23, 2.24, 20.52]], "largest_force_eV_per_A": 0.043}, "run_times": ["structure search with the learned potential PET-MAD and D3 (184 atoms): 326 s on 16 vCPUs (AMD EPYC).", "r²SCAN+rVV10 relaxation of a slab in our DFT code, 3 runs (72 to 184 atoms): 87 to 951 s each on 16 vCPUs (Intel Xeon).", "r²SCAN+rVV10 single point of a slab in our DFT code (184 atoms): 336 s on 60 vCPUs (AMD EPYC).", "r²SCAN+rVV10 single point of a slab in our DFT code, 2 runs (72 to 112 atoms): 73 to 284 s each on 16 vCPUs (Intel Xeon)."]}